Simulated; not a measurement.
{"material": "Fm-3m TiN(100) on Pm-3m MgPd(110)", "family": "joints between two conductors", "design": {"substrate": "MgPd", "film": "TiN", "fit": 1}, "method": "One abrupt interface between two stoichiometric slabs in vacuum, at 0 K, with the film strained to the substrate. Indices are on the axes of each space group's standard setting. Each crystal was relaxed beforehand in r²SCAN+rVV10 in VASP. The learned potential PET-MAD ranked its faces and endings, and with D3 chose the arrangement, and but for magnetic metals and some other magnets set the film's thinning and inner displacements and each slab's far face, which DFT holds as they are. r²SCAN+rVV10 in our DFT code (PAW, 480 eV, dipole correction) relaxed up to 6 Å on each side of the interface, and the same atoms of each slab alone, for up to three pairs of endings. The values are those of the pair with the highest work of separation less the cost of its two cuts, which is the potential's less what the bare slabs gain in DFT.", "check_against_measurements": {"summary": "The works were compared with published values for 30 pairs. The 6 pairs of solid elements, whose values rest on estimated surface energies, were 0.27 J/m² off (root mean square), but the 24 of a metal on a carbide, nitride or boride, mostly measured as liquid drops and then raised by 28% (the median by which the solid metals' calculated surface energies exceed their liquids' measured surface tensions), were 1.3 J/m² too high on average, and their differences hardly beat predicting none (1.15 against 1.26 J/m²). The work functions of 41 faces, nearly all of elements, were 0.31 eV off, and 0.11 eV too low on average. Works between other compounds, and the distance, are unchecked. About a fifth of the library was added after this comparison: most of its magnets, ordered alloys and semimetals, every crystal of over 24 atoms, and those with Pr, Nd or a noble gas.", "properties": {"work of separation": {"bar": "missed, with an error in a change of 1.18 J/m², against a bar of 0.45 and 1.44 for predicting no change", "least_change_taken_as_resolved": "1.45 J/m²"}, "contact potential": {"bar": "missed, with an error in a change of 0.41 eV, against a bar of 0.30 and 0.82 for predicting no change", "least_change_taken_as_resolved": "0.45 eV"}}}, "warnings": ["Nothing tests how far the two crystals would react in time, or whether this interface could be grown. Other faces, endings or oxygen contents can give very different values."], "substrate": {"formula": "MgPd", "space_group": "Pm-3m", "lattice_lengths_A": [3.142, 3.142, 3.142], "face": "(110)", "cells_in_the_ending": 1, "outer_planes_before_relaxing": "MgPd, MgPd at 2.2 Å", "on_the_relaxed_bare_face": "each element's outermost atom lies at a depth of 0.0 Å for Mg and 0.3 Å for Pd", "bare_work_function_eV": 4.23}, "film": {"formula": "TiN", "space_group": "Fm-3m", "lattice_lengths_A": [4.233, 4.233, 4.233], "face": "(100)", "cells_in_the_ending": 1, "outer_planes_before_relaxing": "TiN, TiN at 2.1 Å", "on_the_relaxed_bare_face": "each element's outermost atom lies at a depth of 0.0 Å for N and 0.2 Å for Ti", "note": "The lattice lengths are the unstrained crystal's, and the bare levels the strained film's.", "bare_work_function_eV": 2.9}, "fit": "3 cells of TiN(100) on 2 of MgPd(110), with [011] along [001], in 27.9 Å² and 60 atoms; the film is strained by +5.0% and −1.0% in the plane and −0.6% along its normal", "values": {"work_of_separation_J_per_m2": 1.66, "shortest_distance_across_A": 2.3, "contact_potential_eV": -1.32}, "standard_errors": {}, "definitions": {"work_of_separation_J_per_m2": "The energy to part the interface into two relaxed slabs, with the film still strained.", "shortest_distance_across_A": "The shortest distance between an atom of the substrate and one of the film.", "contact_potential_eV": "The film's work function less the substrate's, on the bare faces that join."}, "search": ["the learned potential PET-MAD, with D3's dispersion, relaxed 32 placings, and has a work of separation of 1.85 J/m² for this one", "MgPd ends, before relaxing and in one cell of its face, in MgPd, MgPd at 2.2 Å", "TiN ends, before relaxing and in one cell of its face, in TiN, TiN at 2.1 Å"], "other_endings": [], "bonding": "shortest distance across 2.30 Å (N–Mg, the film's atom first); contacts within 1.17 times their covalent radii and 0.7 Å of both atoms' shortest: N–Mg 7.2 per nm² at 2.30–2.31 Å, Ti–Pd 10.7 per nm² at 2.72–2.99 Å", "structure": {"cell_A": [[3.142, 0.0, 0.0], [0.0, 8.887, 0.0], [0.0, 0.0, 38.4]], "symbols": "Mg Pd Mg Pd Mg Pd Mg Pd Mg Pd Mg Pd Mg Pd Mg Pd Mg Pd Mg Pd Mg Pd Mg Pd Ti N Ti N Ti N Ti N Ti N Ti N Ti N Ti N Ti N Ti N Ti N Ti N Ti N Ti N Ti N Ti N Ti N Ti N", "substrate_atoms": 24, "positions_from_the_learned_potential_A": [[3.14, 2.22, 7.16], [1.57, 0.0, 7.39], [0.0, 8.89, 9.48], [1.57, 2.22, 9.45], [0.0, 2.22, 11.67], [1.57, 0.0, 11.67], [3.14, 0.03, 13.9], [1.57, 2.23, 13.9], [0.0, 2.23, 16.14], [1.57, 0.03, 16.13], [0.0, 8.76, 18.46], [1.57, 2.24, 18.26], [3.14, 6.67, 7.16], [1.57, 4.44, 7.39], [0.0, 4.44, 9.48], [1.57, 6.66, 9.45], [0.0, 6.67, 11.67], [1.57, 4.44, 11.67], [0.0, 4.42, 13.9], [1.57, 6.67, 13.8], [0.0, 6.67, 15.9], [1.57, 4.43, 16.13], [0.0, 4.59, 18.46], [1.57, 6.67, 17.93], [3.14, 8.17, 31.08], [1.57, 0.76, 31.24], [1.57, 0.76, 29.1], [3.14, 8.17, 29.12], [3.14, 8.17, 27.03], [1.57, 0.76, 27.01], [1.57, 0.75, 24.93], [3.14, 8.16, 24.92], [3.14, 8.14, 22.78], [1.57, 0.76, 22.85], [1.57, 0.81, 20.86], [3.14, 8.23, 20.67], [3.14, 5.21, 31.08], [1.57, 6.69, 31.24], [1.57, 6.69, 29.1], [3.14, 5.21, 29.12], [3.14, 5.21, 27.03], [1.57, 6.69, 27.01], [1.57, 6.69, 24.89], [3.14, 5.21, 24.92], [3.14, 5.23, 22.79], [1.57, 6.69, 22.75], [1.57, 6.69, 20.68], [3.14, 5.15, 20.67], [3.14, 2.24, 31.08], [1.57, 3.73, 31.24], [1.57, 3.73, 29.1], [3.14, 2.24, 29.12], [3.14, 2.25, 27.03], [1.57, 3.73, 27.01], [1.57, 3.74, 24.93], [3.14, 2.24, 24.96], [3.14, 2.24, 22.9], [1.57, 3.73, 22.85], [1.57, 3.68, 20.87], [3.14, 2.25, 20.83]], "relaxed_positions_A": [[3.14, 2.22, 7.16], [1.57, 0.0, 7.39], [0.0, 8.89, 9.48], [1.57, 2.22, 9.45], [0.0, 2.22, 11.67], [1.57, 0.0, 11.67], [3.14, 0.03, 13.9], [1.57, 2.23, 13.9], [-0.0, 2.23, 16.15], [1.57, 0.03, 16.13], [-0.0, 8.78, 18.47], [1.57, 2.24, 18.27], [3.14, 6.67, 7.16], [1.57, 4.44, 7.39], [0.0, 4.44, 9.48], [1.57, 6.66, 9.45], [0.0, 6.67, 11.67], [1.57, 4.44, 11.67], [-0.0, 4.43, 13.9], [1.57, 6.67, 13.82], [-0.0, 6.68, 15.95], [1.57, 4.43, 16.13], [-0.0, 4.58, 18.47], [1.57, 6.68, 17.99], [3.14, 8.17, 31.11], [1.57, 0.76, 31.26], [1.57, 0.76, 29.12], [3.14, 8.17, 29.14], [3.14, 8.17, 27.06], [1.57, 0.76, 27.03], [1.57, 0.76, 24.96], [3.14, 8.16, 24.96], [3.14, 8.13, 22.85], [1.57, 0.76, 22.87], [1.57, 0.82, 20.89], [3.14, 8.22, 20.71], [3.14, 5.21, 31.11], [1.57, 6.69, 31.26], [1.57, 6.69, 29.12], [3.14, 5.21, 29.14], [3.14, 5.21, 27.06], [1.57, 6.69, 27.03], [1.57, 6.69, 24.94], [3.14, 5.21, 24.96], [3.14, 5.24, 22.85], [1.57, 6.69, 22.78], [1.57, 6.69, 20.72], [3.14, 5.15, 20.71], [3.14, 2.24, 31.11], [1.57, 3.73, 31.26], [1.57, 3.72, 29.12], [3.14, 2.24, 29.14], [3.14, 2.24, 27.06], [1.57, 3.73, 27.03], [1.57, 3.73, 24.96], [3.14, 2.24, 25.0], [3.14, 2.24, 22.94], [1.57, 3.73, 22.87], [1.57, 3.67, 20.89], [3.14, 2.24, 20.88]], "largest_force_eV_per_A": 0.057}, "run_times": ["structure search with the learned potential PET-MAD and D3 (60 atoms): 59 s on 16 vCPUs (Intel Xeon).", "r²SCAN+rVV10 relaxation of a slab in our DFT code, 3 runs (24 to 60 atoms): 36 to 87 s each on 16 vCPUs (Intel Xeon).", "r²SCAN+rVV10 single point of a slab in our DFT code, 3 runs (24 to 60 atoms): 21 to 76 s each on 16 vCPUs (Intel Xeon)."]}